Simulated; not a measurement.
{"formula": "Sn3GeS4", "space_group": "Pm", "property": "second-order optical susceptibility", "method": {"name": "r²SCAN perturbation theory to third order, for the electrons at low frequency with the ions held, on the structure from r²SCAN+rVV10", "program": "The DFT code, with our own scripts for the figures over directions", "known_error": "In our tests on CdTe, ZnGeP₂, GaAs and ZnO, whose gaps in r²SCAN are under 1.5 eV, the largest entries were 1.2, 1.2, 1.35 and 3.2 times those measured with infrared light (ZnO's by Zu et al., arXiv:2304.14532), and a smaller entry was far rougher."}, "notes": ["The response has local fields but no excitons, and keeps r²SCAN's own gap, which is about 1.1 eV on its k-mesh, though a mesh can miss the band edges.", "d is half of χ⁽²⁾, in Voigt's notation with x, y and z along a, b and c. Symmetry, and Kleinman's at low frequency, gives the entries that aren't listed, and all change sign in the inverted crystal.", "A powder's d is Kurtz and Perry's root mean square over orientations, which ignores phase matching. The largest d is a size, without its sign.", "Where a cation has a lone pair, as Pb, Bi and Sn can, r²SCAN can greatly overstate the polar distortion, as it did in PbTiO₃ and Sn₂P₂S₆.", "The values leave out spin–orbit coupling."], "caution": "The crystal's structure or ground state is in some doubt; see the notes after the results.", "values": {"powder_d_pm_per_V": 47.4, "largest_d_with_pump_and_harmonic_polarised_alike_pm_per_V": 81.3, "light_polarised_for_that_d": "at θ = 81° from z and φ = 52° from x", "d_pm_per_V": {"d12": 63.3, "d11": 25.6, "d32": 15.3, "d13": 9.17, "d33": -6.19, "d31": 5.28}, "refractive_indices_for_light_polarised": {"at θ = 79° from z and φ = 180° from x": 3.341, "at θ = 11° from z and φ = 0° from x": 3.528, "along b": 3.602}, "miller_ratio_pm_per_V": 0.034}, "structure": {"cell": {"a": 4.446, "b": 3.87, "c": 11.003, "beta": 90.12}, "sites": [["Sn", "1a", 0, 0, 0], ["Sn", "1a", 0.2444, 0, 0.4868], ["Sn", "1b", 0.4963, 0.5, 0.7304], ["Ge", "1b", 0.7311, 0.5, 0.2333], ["S", "1a", 0.3857, 0, 0.2534], ["S", "1a", 0.8876, 0, 0.7606], ["S", "1b", 0.3904, 0.5, 0.9632], ["S", "1b", 0.8531, 0.5, 0.4478]], "relaxed_in": "r²SCAN+rVV10", "starting_structure": "a calculated one from the Open Quantum Materials Database"}, "ground_state": {"method": "r²SCAN+rVV10", "program": "dft", "energy_above_hull_meV_per_atom": 15, "magnetic_order": "none"}, "notes_on_the_results": {"notes": ["Miller's ratio is the powder's d over the cube of the mean linear susceptibility. The run bounds its own numerical error at 0.24 pm/V in an entry of d.", "The remaining notes are on the crystal's structure and ground state.", "At its size, the gap in r²SCAN+rVV10 is typically 20 to 40% too narrow, by our tests, and can be under half the real one."]}, "run_times": {"this_property": ["r²SCAN DFPT Raman tensors and χ⁽²⁾ with their ground state (8 atoms, 60 k-points, 660-point k-mesh for the density and further k-points of its own for the field's response): 7.4 min on 16 vCPUs (AMD EPYC)."]}}